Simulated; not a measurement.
{"formula": "Ru2Pt3", "space_group": "R-3m", "property": "relaxed structure and formation energy", "method": {"name": "r²SCAN", "program": "dft", "known_error": "On alloys and other crystals with few anions or none in our tests, it missed measured formation enthalpies by 0.05 eV per atom and volumes by 1.5% on average. Its competing phases and elements may have used one too. Put on one zero, their energies agreed within 0.13 meV per atom in nine of ten, but about one magnetic run in fifty ended in another state."}, "notes": ["A learned potential took the relaxation's first steps, and DFT finished it. No distortion of lower symmetry was looked for, except any that an order of spins or orbitals brings, so the crystal may be unstable against one.", "The values with spin–orbit coupling rest on a further run, with no atom moved. All the others leave it out.", "The hull is built from a list of measured and predicted phases of these elements, in the same method. Most of those were relaxed by a learned potential and then loosely by DFT, which in a few left the potential's cell as it was.", "In our tests the cohesive energies of 22 transition metals missed by 0.4 eV per atom on average, and a compound carries its elements' errors in proportion.", "The states at the Fermi level are averaged over about 0.1 eV.", "A label such as Pt1 counts that element's sites, in the structure's order.", "The formation energy is relative to hcp Ru and fcc Pt.", "Our list of phases has no other structure of this formula, so none was compared."], "structure": {"cell": {"a": 2.724, "c": 34.09}, "sites": [["Ru", "6c", 0, 0, 0.1966], ["Pt", "3a", 0, 0, 0], ["Pt", "6c", 0, 0, 0.4034]], "relaxed_in": "r²SCAN", "before_relaxation": {"source": "a calculated one from the Alexandria database", "space_group": "R-3m", "cell": {"a": 2.753, "c": 34.282}, "sites": [["Ru", "6c", 0, 0, 0.1969], ["Pt", "3a", 0, 0, 0], ["Pt", "6c", 0, 0, 0.4031]]}}, "values": {"formation_energy_eV_per_atom": -0.012, "energy_above_hull_meV_per_atom": 18, "cohesive_energy_eV_per_atom": 5.94, "band_gap_eV": 0.0, "states_at_fermi_level_per_eV_per_atom": 1.01, "unenhanced_sommerfeld_coefficient_mJ_per_K2_per_mol_of_atoms": 2.37, "density_g_per_cm3": 17.9, "volume_Å3_per_atom": 14.61, "magnetic_order": "none", "formation_energy_with_spin_orbit_eV_per_atom": -0.004, "band_gap_with_spin_orbit_eV": 0.0, "states_at_fermi_level_with_spin_orbit_per_eV_per_atom": 1.02, "dimensions_of_bonding": 3, "is_polar": false, "nearest_neighbours_Å": {"Ru–Ru": 2.58, "Pt–Pt": 2.72}, "neighbours": {"Ru": "9 Ru (3 at 2.58 and 6 at 2.72 Å) and 3 Pt at 2.76 Å [cuboctahedron]", "Pt1": "12 Pt (6 at 2.72 and 6 at 2.86 Å) [cuboctahedron]", "Pt2": "9 Pt (6 at 2.72 and 3 at 2.86 Å) and 3 Ru at 2.76 Å [cuboctahedron]"}, "lowest_mixture_of_other_formulas": [{"formula": "RuPt", "space_group": "P4/nmm", "share_of_atoms": 0.8, "formation_energy_eV_per_atom": -0.037, "structure_is_from": "Alexandria"}, {"formula": "Pt", "share_of_atoms": 0.2}], "energy_above_that_mixture_meV_per_atom": 18}, "notes_on_the_results": {"notes": ["The relaxed crystal is itself among the listed phases, one from Alexandria.", "No lower state came from starting with parallel or opposed spins."]}, "run_times": {"relaxation_and_ground_state": ["The learned potential PET-MAD, first guess at the structure, which DFT may not use (5 atoms): 15 s on 4 vCPUs (AMD EPYC).", "r²SCAN single point, 15 runs: from 6 s (5 atoms, 576 k-points, light settings) to 17 s (10 atoms, 289 k-points, spin-polarised, light settings) on 4 vCPUs (AMD EPYC), summing to 2.4 min.", "r²SCAN single point, 3 runs (10 atoms, 288 k-points, spin-polarised, light settings): 8 to 13 s each on 16 vCPUs (AMD EPYC), summing to 34 s.", "r²SCAN relaxation (5 atoms, 675 k-points, 5 steps): 15 s on 4 vCPUs (AMD EPYC).", "r²SCAN single point with band energies (5 atoms, 675 k-points, bands at 315 k-points): 14 s on 4 vCPUs (AMD EPYC).", "r²SCAN single point with density of states (5 atoms, 289 k-points, 2,312-point k-mesh for the density of states): 10 s on 4 vCPUs (AMD EPYC).", "r²SCAN+SOC single point with density of states (5 atoms, 289 k-points, 2,312-point k-mesh for the density of states): 12 s on 16 vCPUs (AMD EPYC).", "Together these used 25 vCPU-minutes."]}}